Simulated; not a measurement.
{"formula": "TiPd7Cu4", "space_group": "P-3m1", "property": "plasma frequency and Fermi velocity", "method": {"name": "r²SCAN", "program": "The DFT code and BoltzTraP2 26.3.1", "known_error": "In our tests on 28 metals, its plasma frequencies missed the measured ones by 13% in the median and were mostly too high, most of all in the magnets Fe and FeSn, at 1.7 and 2.6 times the measured."}, "notes": ["BoltzTraP2 interpolated the bands from 8394 irreducible k-points. The sums over the Fermi surface are at 300 K, without spin–orbit coupling. The plasma frequency is Drude's, unscreened. All electrons are taken to have one mean free path λ, which isn't calculated. Correlations that make electrons heavier are left out."], "structure": {"cell": {"a": 4.285, "c": 10.487}, "sites": [["Ti", "1a", 0, 0, 0], ["Pd", "1b", 0, 0, 0.5], ["Pd", "2c", 0, 0, 0.2374], ["Pd", "2d", "1/3", "2/3", 0.0828], ["Pd", "2d", "1/3", "2/3", 0.3486], ["Cu", "2d", "1/3", "2/3", 0.5922], ["Cu", "2d", "1/3", "2/3", 0.829]], "relaxed_in": "r²SCAN", "starting_structure": "a calculated one from the Alexandria database"}, "values": {"plasma_frequency_eV": 3.52, "rms_fermi_velocity_1e5_m_per_s": 3.79, "resistivity_times_mean_free_path_1e-16_ohm_m2": 16.4, "lowest_plasma_frequency_eV": 3.07, "highest_plasma_frequency_eV": 3.73, "resistivity_times_mean_free_path_along_best_axis_1e-16_ohm_m2": 14.8, "resistivity_times_mean_free_path_along_worst_axis_1e-16_ohm_m2": 20.8}, "ground_state": {"method": "r²SCAN", "program": "dft", "energy_above_hull_meV_per_atom": 73, "magnetic_order": "none"}, "notes_on_the_results": {"notes": ["The plasma frequency is 3.73 eV in the ab plane and 3.07 along c, with a root mean square of 3.52. On their own k-mesh, these sums have 0.46 states per eV and atom at the Fermi level.", "The resistivity times λ is 14.8 × 10⁻¹⁶ Ω m² in the ab plane and 20.8 along c, with a harmonic mean of 16.4."]}, "run_times": {"this_property": ["r²SCAN single point with band energies (12 atoms, 243 k-points, bands at 68 k-points): 23 s on 4 vCPUs (Intel Xeon).", "r²SCAN single point with band energies, 25 runs (12 atoms, 243 k-points): from 12 s (bands at 119 k-points) to 53 s (bands at 699 k-points) on 16 vCPUs (Intel Xeon), summing to 14 min.", "BoltzTraP2, band interpolation and Boltzmann transport, 5 runs (12 atoms, 8 bands): from 3 s (68 irreducible k-points) to 40 s (2,719 irreducible k-points) on 4 vCPUs (Intel Xeon), summing to 57 s.", "BoltzTraP2, band interpolation and Boltzmann transport (12 atoms, 8 bands, 8,394 irreducible k-points): 5.0 min on 32 vCPUs (AMD EPYC).", "Together these used 6.5 vCPU-hours."]}}